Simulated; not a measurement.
{"formula": "Na2LuMoO4(PO4)", "space_group": "Ibca", "property": "elastic stiffness", "method": {"name": "r²SCAN, from the stresses under small strains with the atoms relaxed, at 0 K", "program": "dft", "known_error": "In our tests of r²SCAN on semiconductors and insulators without moments, the bulk modulus was typically 6% from the measured one (167 crystals), and the shear modulus 4%, mostly too high (57)."}, "notes": ["The remaining notes are on the crystal's structure and ground state.", "In a wide-gap oxide of Ti, V, Nb, Ta, Mo or W, the gap in r²SCAN is typically 0 to 15% below the measured edge of absorption, by our tests."], "caution": "Some of these results are doubtful; see the notes after them.", "structure": {"cell": {"a": 6.772, "b": 11.962, "c": 17.936}, "sites": [["Na", "16f", 0.0077, 0.0588, 0.1536], ["Lu", "8d", 0.25, 0.3207, 0], ["Mo", "8e", 0, 0.25, 0.3239], ["P", "8d", 0.25, 0.0676, 0], ["O", "16f", 0.0387, 0.1296, 0.7701], ["O", "16f", 0.0728, 0.1482, 0.0069], ["O", "16f", 0.214, 0.2278, 0.3802], ["O", "16f", 0.2402, 0.009, 0.5684]], "relaxed_in": "r²SCAN", "starting_structure": "a calculated one from the Materials Project"}, "values": {"bulk_modulus_GPa": null, "shear_modulus_GPa": null, "young_modulus_GPa": null, "poisson_ratio": null, "elastically_stable": null, "elastic_constants_GPa": null, "density_g_per_cm3": 4.35}, "ground_state": {"method": "r²SCAN", "program": "dft", "energy_above_hull_meV_per_atom": 19, "magnetic_order": "none"}, "notes_on_the_results": {"notes": ["A strain of about 1% moves atoms by up to 0.30 Å, too far for the stresses to be taken as linear in it, so there are no reliable elastic constants. The crystal is very soft along that motion, or unstable. Atoms of the site Na move furthest, one of them roughly along [02−1], under the strain ε₁ = −1%, ε₄ = −1.5% (x along a and y in the plane of a and b).", "A linear fit to the stresses all the same gives, in GPa, C₁₁ = 123, C₁₂ = 46.2, C₁₃ = 38.7, C₂₂ = 136, C₂₃ = 38.8, C₃₃ = 107, C₄₄ = 15.7, C₅₅ = 1.0, C₆₆ = 26.6 (atoms relaxed under strains of about 1%, x along a and y in the plane of a and b). Hill's mean of those gives a bulk modulus of 67.6 GPa and a shear modulus of 14.5 GPa. These numbers may be far off, and don't count as results."]}, "run_times": {"this_property": ["r²SCAN relaxation in a fixed cell for the elastic constants, 6 runs (52 atoms, 45 k-points): from 77 s to 3.1 min (both of those: 9 steps) on 16 vCPUs (Intel Xeon), summing to 11 min."]}}